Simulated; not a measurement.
{"formula": "VAlB4", "space_group": "Immm", "property": "magnetic ground state among collinear orders", "method": {"name": "r²SCAN", "program": "dft", "known_error": "On metals of V to Ni other than oxides and halides in our tests, it told rightly whether a magnet has a net moment or is an antiferromagnet in 82 of 96, made strong magnets' net moments 14% too large on average, and gave moments to 13 of 22 that have no magnetic order. Its competing phases and elements may have used any of our builds. Put on one zero, their energies agreed within 0.13 meV per atom in nine of ten, but about one magnetic run in fifty ended in another state."}, "notes": ["The moments are spins alone, and a site's is that within a sphere whose radius is about 0.4 of its atom's shortest bond.", "Plain r²SCAN's moments in the antiferromagnetic metals that we tested were about right where the measured ones are large, but 1 to 2 μB too high where those are about 2 μB or less. Plain r²SCAN also gives moments, small or large, to many metals that have no magnetic order."], "caution": "Some of these results are doubtful; see the notes after them.", "values": {"magnetic_order": "antiferromagnetic", "kind_of_order_is_decided_in_this_method": true, "net_moment_μB_per_formula_unit": 0.0, "site_moments_μB": {"V": [0.87, -0.87]}, "list_of_orders": [{"order": "the ground state's order (spins opposed in all of the V–V pairs at 2.95 Å, half at 4.36 Å and all at 5.13 Å)", "energy_meV_per_magnetic_atom": -35}, {"order": "spins opposed in all of the V–V pairs at 2.95 Å, half at 4.36 Å and none at 5.13 Å", "energy_meV_per_magnetic_atom": -32}, {"order": "spins opposed in none of the V–V pairs at 2.95 Å, all at 4.36 Å and none at 5.13 Å (0.6 μB on V)", "energy_meV_per_magnetic_atom": -15.8}, {"order": "spins opposed in half of the V–V pairs at 2.95 Å, 1/4 at 4.36 Å and none at 5.13 Å (0.6 μB on V)", "energy_meV_per_magnetic_atom": -9.4}, {"order": "parallel spins (0.4 μB on V)", "energy_meV_per_magnetic_atom": 0}]}, "structure": {"cell": {"a": 2.958, "b": 5.122, "c": 6.447}, "sites": [["V", "2a", 0, 0, 0], ["Al", "2c", 0.5, 0.5, 0], ["B", "8l", 0, 0.3348, 0.2485]], "relaxed_in": "r²SCAN", "starting_structure": "a calculated one from the Alexandria database"}, "ground_state": {"method": "r²SCAN", "program": "dft", "energy_above_hull_meV_per_atom": 22}, "notes_on_the_results": {"notes": ["By their coarse meshes of k-points, the list's energies can be several meV off.", "Spins are opposed in all of the V–V pairs at 2.96 Å. The spins form alternating (110) layers, 2.6 Å apart.", "This is the lowest state found from eight collinear starts. The list's distances and energies, per V, are from rougher runs with fewer k-points, on the structure relaxed from parallel spins. With the two compared states relaxed and with the full k-points, this state lies 39 meV per V below parallel spins. The list leaves out further states, from −5.7 up."]}}